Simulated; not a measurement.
{"formula": "Sr2YCu2CoO7", "space_group": "Ima2", "property": "refractive index and optical absorption", "method": {"name": "r²SCAN+U by independent particles, moved to HSE06's gap, without excitons, local fields, phonons or spin–orbit coupling", "program": "dft", "known_error": "We have no test on magnets, and in our tests on 54 other crystals with direct gaps over 1.2 eV, it missed the refractive index measured below the gap by 3% on average."}, "notes": ["HSE06 can hold up moments and open a false gap in a compound that is really a metal, as many with one d electron or a mixed valence are.", "The onsets share the error of HSE06's gap. In our tests on 44 magnetic insulators of 3d metals, HSE06 missed the measured gap, mostly an edge of absorption, by 0.7 eV on average, and was usually too wide.", "Coordinates of k are in the reciprocal axes of the conventional cell.", "The remaining notes are on the crystal's structure and ground state.", "r²SCAN binds monovalent Cu in oxides too weakly against divalent Cu and the metal, by about 0.1 eV for each Cu atom in our test against measurement. So it makes Cu₂O unstable against CuO and Cu, though the real one is stable.", "r²SCAN+U can choose the wrong magnetic order, or give one to a crystal that really has none."], "caution": "Some of these results are doubtful; see the notes after them.", "values": {"refractive_index_at_long_wavelengths": 2.2, "electronic_permittivity": 4.84, "refractive_index_at_589_nm": 2.36, "refractive_index_at_589_nm_by_polarisation": {"along a": 2.12, "along b": 2.47, "along c": 2.46}, "birefringence_at_long_wavelengths": 0.227, "birefringence_at_589_nm": 0.354, "abbe_number": 8.2, "onset_of_direct_absorption_at_1_per_μm_eV": 2.98, "onset_above_band_gap_eV": 0.16, "onset_of_direct_absorption_at_10_per_μm_eV": 3.38, "direct_absorption_at_589_nm_per_μm": 0, "efficiency_of_an_ideal_solar_cell_0.5_μm_thick_by_direct_absorption_percent": 4.3}, "structure": {"cell": {"a": 22.833, "b": 5.439, "c": 5.383}, "sites": [["Sr", "8c", 0.1513, 0.0095, 0], ["Y", "4a", 0, 0, 0.0012], ["Cu", "8c", 0.0715, 0.5001, 0.0016], ["Co", "4b", 0.25, 0.5611, 0.9619], ["O", "4b", 0.25, 0.6142, 0.6071], ["O", "8c", 0.062, 0.2478, 0.2495], ["O", "8c", 0.0646, 0.7488, 0.2529], ["O", "8c", 0.1745, 0.0332, 0.5157]], "relaxed_in": "r²SCAN+U (U = 2.3 eV on Co)", "starting_structure": "a calculated one from the Materials Project"}, "ground_state": {"method": "r²SCAN+U", "program": "dft", "energy_above_hull_meV_per_atom": 9, "magnetic_order": "antiferromagnetic"}, "notes_on_the_results": {"notes": ["Every transition is moved up by 2.08 eV, which makes the least direct gap 2.94 eV, as in HSE06. The band gap in HSE06 is 2.82 eV, and without phonons nothing is absorbed between the two.", "The transition across r²SCAN+U's least direct gap, at the zone-boundary point k = (0, 0.5, 0.5), is weak: its Kane energy 2|p|²/m is 0.02 eV, as a mean over polarisations (0.05 along a, 0.00 along b and 0.01 along c). That is summed over the 2 transitions within about 0.03 eV of the lowest. No transition at that point up to 3.0 eV higher has a mean Kane energy of 1 eV.", "The polarisations' onsets lie close together: their spread, from where one reaches 1 per μm to where all do, is 0.05 eV.", "Up to 10 eV, the mean ε₂, smoothed, has peaks of 11 at 3.5 eV and 3.5 at 5.3 eV.", "Sunlight (AM1.5G) offers 2.9 mA/cm² above the band gap of 2.82 eV, of which a film 500 nm thick on a mirror, with no reflection at its front, absorbs 1.9 by direct transitions. With only the radiative loss of a perfect absorber with that gap, a film's efficiency would be 4.3%. That is as uncertain as the absorption near the edge.", "The shift exceeds the gap that it corrects, so the strength of the absorption near the edge is uncertain. Where that absorption is strong, the index is uncertain too, even at long wavelengths. In a magnet one shift for all transitions is crude, and those within an ion's own shell, which colour many such crystals, are missing.", "The remaining notes are on the crystal's structure and ground state.", "One compound that might be among its lowest competing phases, Cu₃Co₂₁O₃₂ (from the Materials Project, space group R3m, with 56 atoms in its primitive cell), went uncalculated, so the energy above the hull may be too low.", "The crystal has moments on Cu, which has no U, and in our tests on such compounds the gap in r²SCAN+U was typically a third of HSE06's."]}, "run_times": {"this_property": ["HSE06 single point with band energies (26 atoms, 25 k-points, bands at 4 k-points, spin-polarised): 9.9 min on 16 vCPUs (AMD EPYC).", "r²SCAN+U single point with independent-particle optics, 2 runs (26 atoms, 147 k-points, spin-polarised): 2.5 min (1 k-point for the optics, 73 empty bands) and 74 min (114 empty bands) on 16 vCPUs (AMD EPYC).", "Together these used 23 vCPU-hours."]}}